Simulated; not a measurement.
{"formula": "C12H9Cl5FeN3P3", "space_group": "P2_1/m", "property": "relaxed structure and formation energy", "method": {"name": "r²SCAN+rVV10", "program": "dft", "known_error": "On molecular and organic crystals with hydrogen in our tests, none with a Hubbard U, it put 14 formation energies 0.1 eV per atom below their measured enthalpies, and made volumes 5% too small, on average. Its competing phases and elements may have used any of our builds. Put on one zero, their energies agreed within 0.13 meV per atom in nine of ten, but about one magnetic run in fifty ended in another state."}, "notes": ["The hull is built from a list of measured and predicted phases of these elements, in the same method. Most of those were relaxed by a learned potential and then loosely by DFT, which in a few left the potential's cell as it was.", "In our tests the cohesive energies of 22 transition metals missed by 0.4 eV per atom on average, and a compound carries its elements' errors in proportion.", "The formation energy leaves out zero-point energy, which matters with so much hydrogen.", "The cohesive energy is relative to free atoms, and not to free molecules.", "An organic compound can lie far above the hull and still keep, since its bonds change only over high barriers.", "The groups are judged by their atoms' distances, and leave out bonds to metals.", "A label such as C1 counts that element's sites, in the structure's order.", "Our list of phases has no other structure of this formula, so none was compared.", "In a crystal of molecules, the gap in r²SCAN+rVV10 was typically 35 to 45% narrower than by G₀W₀ in our tests."], "values": {"formation_energy_eV_per_atom": -0.142, "energy_above_hull_meV_per_atom": 311, "cohesive_energy_eV_per_atom": 4.69, "band_gap_eV": 2.37, "gap_is_direct": true, "least_direct_gap_eV": 2.37, "density_g_per_cm3": 1.88, "volume_Å3_per_atom": 13.98, "magnetic_order": "none", "covalent_groups_of_non_metals_per_formula_unit": {"C5H5": 1, "C7H4Cl5N3P3": 1}, "dimensions_of_bonding": 0, "is_polar": false, "nearest_neighbours_Å": {"C–H": 1.08, "C–C": 1.22, "P–N": 1.58, "P–Cl": 2.0, "Fe–C": 2.01}, "neighbours": {"Fe": "10 C at 2.01 to 2.05 Å", "C1, C5, C6, C7 and C8": "1 H at 1.08 Å, 2 C at 1.42 to 1.45 Å (C–C–C 108 to 109°) and 1 Fe at 2.01 to 2.05 Å", "C2": "1 C at 1.22 Å and 1 P at 1.70 Å (C–C–P 164°)", "C3": "2 C at 1.22 and 1.40 Å (179° apart)", "C4": "3 C (1 at 1.40 and 2 at 1.45 Å) and 1 Fe at 2.02 Å", "P1": "2 N at 1.59 Å, 1 C at 1.70 Å and 1 Cl at 2.06 Å", "P2": "2 N at 1.58 and 1.59 Å (119° apart) and 2 Cl at 2.00 and 2.01 Å", "N1 and N2": "2 P at 1.58 to 1.59 Å (120 to 121° apart)", "H1, H2, H3, H4 and H5": "1 C at 1.08 Å", "Cl1, Cl2 and Cl3": "1 P at 2.00 to 2.06 Å"}, "lowest_mixture_of_other_formulas": [{"formula": "C", "share_of_atoms": 0.364}, {"formula": "NH4Cl", "space_group": "P-43m", "share_of_atoms": 0.329, "formation_energy_eV_per_atom": -0.706, "structure_is_from": "the Materials Project"}, {"formula": "NH4FeCl4", "space_group": "I4_1/a", "share_of_atoms": 0.132, "formation_energy_eV_per_atom": -0.904, "structure_is_from": "OQMD"}, {"formula": "PNCl2", "space_group": "P4_1", "share_of_atoms": 0.088, "formation_energy_eV_per_atom": -0.78, "structure_is_from": "our own calculations"}, {"formula": "FeP4", "space_group": "C2/c", "share_of_atoms": 0.086, "formation_energy_eV_per_atom": -0.375, "structure_is_from": "the Materials Project"}, {"formula": "PN2H", "space_group": "P2_12_12_1", "share_of_atoms": 0.002, "formation_energy_eV_per_atom": -0.521, "structure_is_from": "the Materials Project"}], "energy_above_that_mixture_meV_per_atom": 311}, "structure": {"cell": {"a": 8.073, "b": 8.975, "c": 13.247, "beta": 106.02}, "sites": [["Fe", "2e", 0.1476, 0.25, 0.4278], ["C", "2e", 0.3137, 0.25, 0.5762], ["C", "2e", 0.8125, 0.25, 0.6101], ["C", "2e", 0.855, 0.25, 0.5286], ["C", "2e", 0.9003, 0.25, 0.4343], ["C", "4f", 0.0112, 0.6706, 0.709], ["C", "4f", 0.0627, 0.6199, 0.6205], ["C", "4f", 0.3395, 0.1215, 0.5191], ["C", "4f", 0.3819, 0.1706, 0.4268], ["P", "2e", 0.8132, 0.25, 0.7388], ["P", "4f", 0.3764, 0.5967, 0.15], ["N", "2e", 0.5563, 0.25, 0.8833], ["N", "4f", 0.2638, 0.5987, 0.2305], ["H", "2e", 0.2746, 0.25, 0.648], ["H", "4f", 0.0295, 0.1, 0.2363], ["H", "4f", 0.0736, 0.5056, 0.5977], ["H", "4f", 0.3266, 0.0069, 0.5402], ["H", "4f", 0.4008, 0.0993, 0.3655], ["Cl", "2e", 0.0733, 0.25, 0.8138], ["Cl", "4f", 0.2491, 0.0149, 0.02], ["Cl", "4f", 0.4202, 0.5365, 0.792]], "relaxed_in": "r²SCAN+rVV10", "before_relaxation": {"source": "a measured one from the Crystallography Open Database", "space_group": "P2_1/m", "cell": {"a": 8.106, "b": 9.316, "c": 13.322, "beta": 105.45}, "sites": [["Fe", "2e", 0.1448, 0.25, 0.4224], ["C", "2e", 0.3137, 0.25, 0.5674], ["C", "2e", 0.8234, 0.25, 0.6131], ["C", "2e", 0.8593, 0.25, 0.5321], ["C", "2e", 0.9003, 0.25, 0.4349], ["C", "4f", 0.0221, 0.6746, 0.7104], ["C", "4f", 0.0685, 0.625, 0.621], ["C", "4f", 0.3389, 0.1293, 0.5127], ["C", "4f", 0.3791, 0.1731, 0.4218], ["P", "2e", 0.8225, 0.25, 0.7421], ["P", "4f", 0.3664, 0.6031, 0.1482], ["N", "2e", 0.5666, 0.25, 0.8839], ["N", "4f", 0.2556, 0.6047, 0.2289], ["H", "2e", 0.2829, 0.25, 0.6338], ["H", "4f", 0.0082, 0.1136, 0.2373], ["H", "4f", 0.0787, 0.5247, 0.6013], ["H", "4f", 0.3292, 0.0297, 0.534], ["H", "4f", 0.4054, 0.1105, 0.3689], ["Cl", "2e", 0.0763, 0.25, 0.8145], ["Cl", "4f", 0.2423, 0.0023, 0.0211], ["Cl", "4f", 0.4336, 0.5246, 0.797]]}}, "measured": ["Measured at an unlisted temperature: a = 8.106 Å, b = 9.316 Å, c = 13.322 Å and β = 105.45° (Inorganic Chemistry, 2010; COD 4315842). The relaxed volume is 4.9% smaller. In the measured cell, the relaxed fractional coordinates put every atom but H within 0.16 Å of its measured place, and every H within 0.24 Å. A measured place of H is often rough, above all where it was found with X-rays, which hardly see H and put it too near the atom that it is bonded to. One C atom's nearest C in the measured crystal lies at 1.19 Å, and in the relaxed one those two lie 1.22 Å apart. Either the calculation or the measurement may be at fault, since published coordinates are often much less sure than the cell."], "notes_on_the_results": {"notes": ["DFT reaches this structure both by itself and after a learned potential has taken the relaxation's first steps. No distortion of lower symmetry was looked for, except any that an order of spins or orbitals brings, so the crystal may be unstable against one.", "Through its 10 C, Fe shares no corner. Through its 1 C, 2 N and 1 Cl, P1 shares corners with 2 P (P–N–P 121°). Through its 2 N and 2 Cl, P2 shares corners with 2 P (P–N–P 120 to 121°).", "The strongest bonds, judged by their lengths, form separate FeC₁₂P₃N₃H₉Cl₅ groups, and the shortest contact between those is H–H at 2.37 Å. Between atoms other than H it is C–Cl at 3.23 Å.", "The formation energy is relative to ferromagnetic bcc Fe, graphite, black P (measured enthalpies usually start from red P or else from white P, which lies higher), N₂ molecules, H₂ molecules and Cl₂ molecules.", "No moments survive from a start with parallel spins.", "The band gap is direct, at the zone-boundary point k = (0, 0, 0.5). The valence bands are as high at Γ, to within 0.01 eV. Here k is in the reciprocal axes of the conventional cell."]}, "run_times": {"relaxation_and_ground_state": ["The learned potential PET-OMat, first guess at the structure, which DFT may not use (66 atoms): 37 s on 4 vCPUs (AMD EPYC).", "r²SCAN+rVV10 single point, 2 runs (66 atoms, 12 k-points, spin-polarised): 16 to 18 s each on 16 vCPUs (AMD EPYC).", "r²SCAN+rVV10 relaxation, 5 runs (66 atoms): from 14 s (12 k-points, 2 steps) to 28 s (12 k-points, 11 steps) on 16 vCPUs, summing to 1.8 min.", "r²SCAN+rVV10 single point with band energies, 2 runs (66 atoms, 12 k-points): 11 s (bands at 10 k-points) and 26 s (bands at 50 k-points) on 16 vCPUs (AMD EPYC).", "Together these used 50 vCPU-minutes."]}}